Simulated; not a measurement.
{"formula": "TiZn", "space_group": "P4/mmm", "property": "electric field gradients and quadrupole couplings", "method": {"name": "r²SCAN", "program": "dft", "known_error": "In our tests on 74 crystals, none a known magnet or with a U, 83 quadrupole couplings lay typically 10% from the measured ones, but small ones can be far off, and in four salts with nearly degenerate d orbitals Fe's Mössbauer splittings were mostly 1.6 to 3 times too large."}, "notes": ["The gradients are for atoms at rest. Vzz is the tensor's principal value of largest size. A coupling is the size of eQVzz/h, for the isotope's tabulated quadrupole moment Q (Stone, IAEA, INDC(NDS)-0833, 2021).", "The gradients are those of the magnetic state, whose order, uneven filling of the orbitals or slight distortion can give a site a gradient or an asymmetry that the structure's symmetry forbids. Where it makes a site's atoms differ, the largest is given. An NQR line leaves out the hyperfine field of that order, which would split it.", "The remaining notes are on the crystal's structure and ground state.", "r²SCAN can give a metal moments that are too large, or that the real one lacks, and can choose the wrong order."], "caution": "Some of these results are doubtful; see the notes after them.", "values": {"sites": {"Ti": {"Vzz_1e21_V_per_m2": 1.94, "asymmetry": 0.0, "isotope": "49Ti", "quadrupole_coupling_size_MHz": 11.6, "highest_NQR_line_MHz": 2.48}, "Zn": {"Vzz_1e21_V_per_m2": -4.21, "asymmetry": 0.0, "Vzz_axis": "along c", "isotope": "67Zn", "quadrupole_coupling_size_MHz": 12.4, "highest_NQR_line_MHz": 3.72}}}, "structure": {"cell": {"a": 2.822, "c": 3.858}, "sites": [["Ti", "1a", 0, 0, 0], ["Zn", "1d", 0.5, 0.5, 0.5]], "relaxed_in": "r²SCAN", "starting_structure": "a calculated one from the Open Quantum Materials Database"}, "ground_state": {"method": "r²SCAN", "program": "dft", "energy_above_hull_meV_per_atom": 0, "magnetic_order": "antiferromagnetic"}, "notes_on_the_results": {"notes": ["At Ti, a coarser mesh of k-points may change the gradient by up to a quarter, or by 0.04 × 10²¹ V/m² where it is small.", "The remaining notes are on the crystal's structure and ground state.", "The crystal's relaxation began in space group Cmmm with 2 atoms in the primitive cell, and ended within 0.03 Å of the higher symmetry of space group P4/mmm."]}, "run_times": {"this_property": ["r²SCAN single point with electric field gradients, 2 runs (4 atoms, spin-polarised): 24 s (6,174 k-points) and 45 s (15,680 k-points) on 16 vCPUs (Intel Xeon)."]}}